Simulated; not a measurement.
{"formula": "Mg3Ga3Al", "space_group": "C2/m", "property": "plasma frequency and Fermi velocity", "method": {"name": "r²SCAN", "program": "The DFT code and BoltzTraP2 26.3.1", "known_error": "In our tests on 28 metals, its plasma frequencies missed the measured ones by 13% in the median and were mostly too high, most of all in the magnets Fe and FeSn, at 1.7 and 2.6 times the measured."}, "notes": ["BoltzTraP2 interpolated the bands from 1796 irreducible k-points. The sums over the Fermi surface are at 300 K, without spin–orbit coupling. The plasma frequency is Drude's, unscreened. All electrons are taken to have one mean free path λ, which isn't calculated. Correlations that make electrons heavier are left out."], "structure": {"cell": {"a": 10.211, "b": 4.211, "c": 13.51, "beta": 110.91}, "sites": [["Mg", "4i", 0.0059, 0, 0.3631], ["Mg", "4i", 0.1068, 0, 0.9244], ["Mg", "4i", 0.2377, 0, 0.2181], ["Ga", "4i", 0.3776, 0, 0.4383], ["Ga", "4i", 0.3847, 0, 0.9234], ["Ga", "4i", 0.4723, 0, 0.7694], ["Al", "4i", 0.2675, 0, 0.5895]], "relaxed_in": "r²SCAN", "starting_structure": "a calculated one from the Alexandria database"}, "values": {"plasma_frequency_eV": 4.95, "rms_fermi_velocity_1e5_m_per_s": 8.31, "resistivity_times_mean_free_path_1e-16_ohm_m2": 17.5, "lowest_plasma_frequency_eV": 3.65, "highest_plasma_frequency_eV": 5.94, "resistivity_times_mean_free_path_along_best_axis_1e-16_ohm_m2": 13.0, "resistivity_times_mean_free_path_along_worst_axis_1e-16_ohm_m2": 28.5}, "ground_state": {"method": "r²SCAN", "program": "dft", "energy_above_hull_meV_per_atom": 39, "magnetic_order": "none"}, "notes_on_the_results": {"notes": ["The plasma frequency is 5.94 eV along b, 4.99 at 15° from [10−1] and 3.65 at 2° from [101], with a root mean square of 4.95. On their own k-mesh, these sums have 0.26 states per eV and atom at the Fermi level.", "The resistivity times λ is 13.0 × 10⁻¹⁶ Ω m² along b, 16.8 at 13° from [10−1] and 28.5 at 4° from [101], with a harmonic mean of 17.5."]}, "run_times": {"this_property": ["r²SCAN single point with band energies, 7 runs (14 atoms, 200 k-points): from 13 s (bands at 82 k-points) to 59 s (bands at 1,796 k-points) on 16 vCPUs (AMD EPYC), summing to 3.5 min.", "BoltzTraP2, band interpolation and Boltzmann transport, 4 runs (14 atoms, 8 bands): from 5 s (82 irreducible k-points) to 19 s (1,796 irreducible k-points) on 4 vCPUs (AMD EPYC), summing to 40 s.", "Together these used 58 vCPU-minutes."]}}